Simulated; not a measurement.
{"formula": "SrIBr2", "space_group": "C2/m", "property": "orbital make-up of the electronic states", "method": {"name": "r²SCAN+rVV10, with Löwdin's projections of the states", "program": "our DFT code", "known_error": "In our tests on 61 crystals, our DFT code and VASP agreed within 0.05 eV on a centre and 1 point on a share nine times in ten, but another choice of orbitals often changes a share by 10 to 60% of itself, and typically moves a centre by 0.1 eV, or by 0.3 for an early metal's d and 0.7 for a metal's p."}, "notes": ["Our DFT code projects the states on free atoms' orbitals, made orthogonal by Löwdin's method, and our own script averages over energy, so counts and shares are approximate.", "A shell's centre is the mean energy of the middle 80% of its filled states, over all its element's atoms, and its marks are the means around their 10% and 90% points. Its count includes its share of the bonds, so a formally empty shell has one too.", "Energies are from the valence-band top, and states are counted down to −17 eV. A shell may have gaps between its marks, so its centre is a mean and needn't be a level. Weight in a distant band can pull a mark far out, and the centre too.", "The shares of the highest filled and the lowest empty state are means over any states that are degenerate with them. Those within 0.3 eV can differ, since a flatter band nearby can outweigh that state.", "The rest of the states lies in shells that aren't named, such as most elements' outer s, or in no orbital, as between the atoms. Most metals' empty p shells aren't projected on, so their neighbours' counts and shares take in part of that weight.", "The empty d shell of Sr is projected on for the shares, and not for the counts.", "The d shell of Sr is wide enough to take in part of the neighbours' states, so its weight in the filled states can be too high.", "These states are calculated without spin–orbit coupling, which would split Br 4p and I 5p.", "The remaining notes are on the crystal's structure and ground state.", "The gap of a halide in r²SCAN+rVV10 is typically 25 to 35% too narrow, by our tests.", "With spin–orbit coupling a gap in r²SCAN+rVV10 is usually too narrow, so it needn't be nearer the real one than the gap without."], "values": {"filled_shells": {"I 5p": {"electrons_per_atom": 5.0, "centre_eV": -1.79, "lower_mark_eV": -4.1, "upper_mark_eV": -0.4}, "Br 4p": {"electrons_per_atom": 5.7, "centre_eV": -1.83, "lower_mark_eV": -2.7, "upper_mark_eV": -1.1}}, "shares_within_0.3_eV_of_the_valence_band_top_percent": {"I 5p": 95, "Br 4p": 4, "Sr 4d": 1}, "shares_within_0.3_eV_of_the_conduction_band_bottom_percent": {"I 5p": 84, "Br 4p": 7, "Sr 4d": 2, "the rest": 7}, "shares_of_the_highest_filled_state_percent": {"I 5p": 96, "Br 4p": 3}, "shares_of_the_lowest_empty_state_percent": {"I 5p": 82, "Br 4p": 8, "Sr 4d": 3, "the rest": 8}}, "structure": {"cell": {"a": 19.137, "b": 4.605, "c": 8.017, "beta": 110.35}, "sites": [["Sr", "4i", 0.2242, 0, 0.2211], ["I", "4i", 0.039, 0, 0.1778], ["Br", "4i", 0.1781, 0, 0.5606], ["Br", "4i", 0.3398, 0, 0.0367]], "relaxed_in": "r²SCAN+rVV10", "starting_structure": "a calculated one from the Alexandria database"}, "ground_state": {"method": "r²SCAN+rVV10", "program": "our DFT code", "energy_above_hull_meV_per_atom": 71, "magnetic_order": "none"}, "notes_on_the_results": {"notes": ["The remaining notes are on the crystal's structure and ground state.", "The crystal's relaxation began in space group P-1 with 8 atoms in the primitive cell, and ended within 0.03 Å of the higher symmetry of space group C2/m."]}, "run_times": {"this_property": ["Our DFT code, r²SCAN+rVV10 single point with density of states, 2 runs (8 atoms, 72 k-points, 728-point k-mesh for the density of states): 45 to 54 s each on 16 vCPUs (Intel Xeon).", "Of these, the runs added for the analysis of the shells (methods run: r²SCAN+rVV10) used 14 vCPU-minutes.", "Of these, the runs added for the analysis of the band edges (methods run: r²SCAN+rVV10) used 12 vCPU-minutes.", "A calculation may also rest on runs that weren't added for it."]}}